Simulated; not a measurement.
{"formula": "SbP2O6F", "space_group": "C2/c", "property": "large polarons", "method": {"name": "r²SCAN, by Fröhlich's model and Feynman's solution of it, from the band masses, the Born charges and the vibrations at Γ", "program": "dft", "known_error": "In our tests on six simple semiconductors and halides, the electrons' coupling lay within 20% of the value that follows from measurements in five (listed by Devreese, arXiv:cond-mat/0004497) and was half of it in CuCl (whose measured phonon we took from memory), and holes, edges of d or f bands and compounds of Pb, Bi or Po weren't tested."}, "notes": ["Spin–orbit coupling is left out. Where an edge is made of the levels of Sb, other than s levels, it can change that carrier's mass severalfold, and the other values change with the mass.", "Masses are in electron masses, at the polar phonons' energy from each band edge, and α is the Fröhlich coupling. The model leaves out short-range forces, which can trap a carrier whatever its α.", "Here k is in the reciprocal vectors of the cell that is given.", "The remaining notes are on the crystal's structure and ground state.", "The gap in r²SCAN is typically 20 to 30% too narrow, by our tests."], "caution": "Some of these results are doubtful; see the notes after them.", "values": {"electron_frohlich_coupling": null, "electron_polaron_binding_meV": null, "electron_polaron_mass_m_e": null, "hole_frohlich_coupling": null, "hole_polaron_binding_meV": null, "hole_polaron_mass_m_e": null, "mean_longitudinal_polar_phonon_meV": null}, "structure": {"cell": {"a": 13.266, "b": 11.79, "c": 4.379, "beta": 116.12}, "sites": [["Sb", "4e", 0, 0.2394, 0.25], ["P", "8f", 0.2348, 0.0802, 0.5316], ["O", "8f", 0.1121, 0.1094, 0.4162], ["O", "8f", 0.1782, 0.3378, 0.265], ["O", "8f", 0.2485, 0.4583, 0.7903], ["F", "4e", 0, 0.7906, 0.25]], "relaxed_in": "r²SCAN", "starting_structure": "a calculated one from the Alexandria database"}, "ground_state": {"method": "r²SCAN", "program": "dft", "energy_above_hull_meV_per_atom": 41, "magnetic_order": "none"}, "notes_on_the_results": {"notes": ["A vibration at Γ is imaginary, at 212i cm⁻¹, so the crystal would distort. That vibration's kinetic energy is 72% F and 24% Sb.", "ε∞ is 2.75. What follows is for the undistorted crystal, and leaves out any vibration that stays imaginary with the long wave's own field. By the others, 1/ε∞ − 1/ε₀, as a mean over directions, is 0.741, which is over 1/ε∞, as it can be only in an unstable crystal. The longitudinal polar modes that screen most lie between 1 and 116 meV. One mean stands for them only roughly. Of all this, only ε∞ counts as a value.", "Electrons, at the zone-boundary point k = (0.5, 0.5, −0.5): the conductivity mass is 1.3, and α uses ⟨√m⟩² = 3.0. Summed over the polar modes, α is 35.76, and with a mean phonon of 13 meV the length √(ħ/2mω) is 9.7 Å. The polaron is bound by 1850 meV, and its mass is 1600000. With the band's anisotropy, the coupling is taken to add to the polaron's mass as α = 88.74 would in a round band. By direction and band, the masses run from about 0.48 to 42 or more, so one mass stands for them only roughly. The polaron's binding and mass are unsure, since so strongly coupled a carrier may well trap itself and hop, which a large polaron's model doesn't describe. None of these numbers for the electrons counts as a value, since the crystal would distort.", "Holes, at a point near k = (1.18, 0, −0.47): the conductivity mass is 1.7, and α uses ⟨√m⟩² = 1.9. Summed over the polar modes, α is 43.60, and with a mean phonon of 10 meV the length √(ħ/2mω) is 14.0 Å. The polaron is bound by 2040 meV, and its mass is 840000. With the band's anisotropy, the coupling is taken to add to the polaron's mass as α = 71.05 would in a round band. By direction and band, the masses run from about 0.86 to 5.7 or more, so one mass stands for them only roughly. The polaron's binding and mass are unsure, since so strongly coupled a carrier may well trap itself and hop, which a large polaron's model doesn't describe. None of these numbers for the holes counts as a value, since the crystal would distort.", "The remaining notes are on the crystal's structure and ground state.", "The crystal's relaxation moved far from the starting structure."]}, "run_times": {"this_property": ["r²SCAN DFPT Γ-point phonons, permittivity and Born charges with their ground state (20 atoms, 30 k-points, further k-points of its own for the field's response): 47 s on 16 vCPUs (Intel Xeon).", "r²SCAN single point with band energies, 2 runs (20 atoms, 30 k-points): 12 s (bands at 196 k-points) and 28 s (bands at 189 k-points) on 16 vCPUs.", "Together these used 23 vCPU-minutes."]}}